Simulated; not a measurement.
{"material": "amorphous La₀.₉Sr₀.₁O₁.₄₅ on Si", "family": "amorphous insulators on silicon, germanium and other cubic channels", "design": {"channel": "Si", "host": "La", "guest": "Sr", "share": 0.1, "nitrogen": 0}, "what": "one periodic stack of amorphous La₀.₉Sr₀.₁O₁.₄₅ and Si(001), with two interfaces", "formula": "La36Sr4O74Si88", "method": "A stack is periodic, with two abrupt interfaces on Si(001), and has no native oxide, interlayer, hydrogen or fixed charge. The insulator has just enough extra anions to take the electrons of the faces' cut bonds. The insulator was melted and quenched between the faces by the learned potential PET-MAD, with every mass set to 25 u, under restraints that keep the channel whole, its back bonds free of anions, the anions apart and the film unpolarised. Then r²SCAN relaxed it for up to about eight steps at one k-point, with the channel's inner planes held, and lined up the two sides by the potentials at their atoms. The insulator's edges are medians over 6 cells of the glass alone, which PET-MAD quenched and r²SCAN relaxed. They are from PBE0 with 1/ε∞ of exact exchange, in one snapshot of PET-MAD's zero-point and 300 K vibrations. The channel's edges are HSE06's at r²SCAN's lattice, with the valence edge raised as spin–orbit coupling raises r²SCAN's. The code is our DFT code, but for the channel's lattice and spin–orbit shift and the glass's ε∞, which are VASP's.", "check_against_measurements": {"summary": "This method failed its check, against internal photoemission from one group on 12 channels and photoemission from seven groups on silicon. Between channels, a change in the insulator's conduction edge over the channel's valence edge was 0.68 eV off (root mean square), where 0.5 was allowed and predicting no change gives 0.70. A change of insulator was 0.69 eV off for electrons, against 0.64, and 0.87 for holes, against 0.92. Without silica, both were about twice as far off as predicting no change. Against internal photoemission, the conduction edges of insulators other than silica lay 0.5 eV too low on silicon, on average, and 0.5 eV too high on germanium. Barriers for holes were 0.7 eV too high on average, and Al₂O₃'s and HfO₂'s on silicon 0.9 to 2.3 eV too high. Nine of the alloy channels weren't compared, SiGe among them. The channel's gap, which the barrier for electrons subtracts, is unchecked, as are the density, the permittivity and the bonds.", "properties": {}}, "caveats": ["The potential feels no long-range field, and it sets where the ions near the interface end up, and so the interface's dipole. Melting eight pairs again in r²SCAN moved their mean barriers by up to 0.7 eV, and the standard errors leave that out.", "A stack has a gap if r²SCAN gives it over 0.3 eV at its one k-point. The others are averaged in, and the mean is unsound if they are the majority.", "By our own rule, a cell is partly crystallised if its cations' strongest Bragg peak is over half a perfect crystal's. Glassy ones have 0.15 to 0.4 of it, and some lie between.", "The hybrid's gaps of these glasses can miss those of real films by about 2 eV either way. Silica's is 9.9 eV against a measured 8.9 (Afanas'ev and Stesmans, 2000)."], "against_photoemission": "This very pair wasn't compared. In the check's AlLaO₃ on Si, the insulator's conduction edge over the channel's valence edge is within 0.1 eV of one group's measured value, and the barrier for holes is 0.36 eV above what follows from that group's gap of the insulator. In the check's LaLuO₃ on Si, the insulator's conduction edge over the channel's valence edge is 0.12 eV below one group's measured value, and the barrier for holes is 0.21 eV above what follows from that group's gap of the insulator. In the check's LaScO₃ on Si, the insulator's conduction edge over the channel's valence edge is 0.18 eV below one group's measured value, and the barrier for holes is within 0.1 eV of what follows from that group's gap of the insulator. This design may miss by another amount.", "this_stack": {"electron_barrier_ev": 1.277, "hole_barrier_ev": 2.314, "r2scan_gap_at_one_k_point_ev": 1.237}, "mean_of_all_stacks": {"electron_barrier_ev": 1.346, "hole_barrier_ev": 2.245, "percent_with_a_gap": 90.0}, "partly_crystallised": false, "strongest_bragg_peak_of_the_cations": 0.361, "mean_atom_of_the_channel_faces": {"bonds_to_insulator_anions": 2.0, "bonds_to_insulator_cations": 0.0, "bonds_along_the_face": 0.0, "share_with_under_four_bonds": 0.0}, "largest_force_left_ev_angstrom": 0.061, "quench_ps": 14.1, "structure_from_learned_potential": {"lattice_angstrom": [[10.88, 0.0, 0.0], [0.0, 10.88, 0.0], [0.0, 0.0, 31.633]], "sites_fractional": [["Si", 0.9837, 0.9826, 0.4284], ["Si", 0.2764, 0.2682, 0.4286], ["Si", 0.022, 0.5213, 0.4325], ["Si", 0.2342, 0.7309, 0.4289], ["Si", 0.5239, 0.0229, 0.4314], ["Si", 0.7366, 0.2333, 0.4295], ["Si", 0.4842, 0.4843, 0.4282], ["Si", 0.7729, 0.7708, 0.4317], ["Si", 0.1261, 0.3756, 0.3891], ["Si", 0.3819, 0.1256, 0.3869], ["Si", 0.1262, 0.8738, 0.387], ["Si", 0.3752, 0.6247, 0.3862], ["Si", 0.6272, 0.3745, 0.3871], ["Si", 0.8753, 0.1242, 0.3866], ["Si", 0.6278, 0.8762, 0.3891], ["Si", 0.8781, 0.626, 0.389], ["Si", 0.0013, 0.2514, 0.345], ["Si", 0.2518, 0.001, 0.3448], ["Si", 0.0002, 0.7497, 0.3439], ["Si", 0.2489, 0.4993, 0.3438], ["Si", 0.5024, 0.2516, 0.3432], ["Si", 0.7497, 0.9995, 0.3438], ["Si", 0.5019, 0.7521, 0.345], ["Si", 0.7522, 0.5018, 0.3451], ["Si", 0.125, 0.125, 0.3009], ["Si", 0.375, 0.375, 0.3009], ["Si", 0.125, 0.625, 0.3009], ["Si", 0.375, 0.875, 0.3009], ["Si", 0.625, 0.125, 0.3009], ["Si", 0.875, 0.375, 0.3009], ["Si", 0.625, 0.625, 0.3009], ["Si", 0.875, 0.875, 0.3009], ["Si", 0.0, 0.0, 0.2579], ["Si", 0.25, 0.25, 0.2579], ["Si", 0.0, 0.5, 0.2579], ["Si", 0.25, 0.75, 0.2579], ["Si", 0.5, 0.0, 0.2579], ["Si", 0.75, 0.25, 0.2579], ["Si", 0.5, 0.5, 0.2579], ["Si", 0.75, 0.75, 0.2579], ["Si", 0.125, 0.375, 0.215], ["Si", 0.375, 0.125, 0.215], ["Si", 0.125, 0.875, 0.215], ["Si", 0.375, 0.625, 0.215], ["Si", 0.625, 0.375, 0.215], ["Si", 0.875, 0.125, 0.215], ["Si", 0.625, 0.875, 0.215], ["Si", 0.875, 0.625, 0.215], ["Si", 0.0, 0.25, 0.172], ["Si", 0.25, 0.0, 0.172], ["Si", 0.0, 0.75, 0.172], ["Si", 0.25, 0.5, 0.172], ["Si", 0.5, 0.25, 0.172], ["Si", 0.75, 0.0, 0.172], ["Si", 0.5, 0.75, 0.172], ["Si", 0.75, 0.5, 0.172], ["Si", 0.125, 0.125, 0.129], ["Si", 0.375, 0.375, 0.129], ["Si", 0.125, 0.625, 0.129], ["Si", 0.375, 0.875, 0.129], ["Si", 0.625, 0.125, 0.129], ["Si", 0.875, 0.375, 0.129], ["Si", 0.625, 0.625, 0.129], ["Si", 0.875, 0.875, 0.129], ["Si", 0.0042, 0.9999, 0.0862], ["Si", 0.2477, 0.2495, 0.0841], ["Si", 0.0039, 0.4992, 0.0856], ["Si", 0.2477, 0.7488, 0.0859], ["Si", 0.4982, 0.003, 0.0843], ["Si", 0.7473, 0.2525, 0.085], ["Si", 0.5027, 0.5002, 0.0845], ["Si", 0.742, 0.7534, 0.0859], ["Si", 0.1276, 0.3772, 0.0395], ["Si", 0.3712, 0.1244, 0.0392], ["Si", 0.1246, 0.8726, 0.0414], ["Si", 0.3712, 0.6239, 0.043], ["Si", 0.6274, 0.3779, 0.0385], ["Si", 0.8815, 0.1294, 0.0452], ["Si", 0.6195, 0.8779, 0.0399], ["Si", 0.8695, 0.6238, 0.0465], ["Si", 0.9837, 0.2677, 0.9983], ["Si", 0.2652, 0.977, 0.9959], ["Si", 0.9646, 0.7676, 0.0041], ["Si", 0.2698, 0.4859, 0.9959], ["Si", 0.4774, 0.2709, 0.9974], ["Si", 0.7725, 0.9921, 0.0033], ["Si", 0.4749, 0.7625, 0.999], ["Si", 0.7839, 0.4861, 0.9976], ["O", 0.0862, 0.8313, 0.5352], ["O", 0.2302, 0.0711, 0.8364], ["La", 0.8894, 0.8969, 0.5278], ["O", 0.5925, 0.3335, 0.7455], ["La", 0.9589, 0.0184, 0.9204], ["O", 0.1307, 0.6251, 0.4443], ["O", 0.7187, 0.3393, 0.8845], ["La", 0.1574, 0.8578, 0.8227], ["O", 0.9736, 0.4782, 0.4788], ["O", 0.8073, 0.7339, 0.8235], ["La", 0.2996, 0.1902, 0.9004], ["O", 0.8414, 0.1917, 0.7573], ["O", 0.9156, 0.1356, 0.8633], ["O", 0.1514, 0.821, 0.6864], ["La", 0.563, 0.4685, 0.9205], ["O", 0.7551, 0.9199, 0.8868], ["O", 0.4822, 0.258, 0.669], ["O", 0.7715, 0.336, 0.67], ["O", 0.9976, 0.7047, 0.9594], ["La", 0.2497, 0.9963, 0.5093], ["La", 0.3955, 0.3834, 0.5252], ["O", 0.6739, 0.1297, 0.6111], ["O", 0.5902, 0.5602, 0.6339], ["O", 0.5471, 0.8382, 0.6479], ["La", 0.4804, 0.9989, 0.6037], ["O", 0.535, 0.537, 0.4729], ["La", 0.6042, 0.6453, 0.8048], ["O", 0.7558, 0.0681, 0.96], ["O", 0.4141, 0.1682, 0.5566], ["La", 0.8287, 0.7134, 0.9005], ["O", 0.0256, 0.2167, 0.9521], ["Sr", 0.9717, 0.5215, 0.6225], ["O", 0.3007, 0.5061, 0.6881], ["O", 0.1504, 0.3162, 0.8653], ["La", 0.661, 0.1676, 0.7073], ["O", 0.0308, 0.2998, 0.6267], ["La", 0.7869, 0.9525, 0.8099], ["O", 0.741, 0.9405, 0.728], ["O", 0.185, 0.2145, 0.7401], ["La", 0.2365, 0.0145, 0.7104], ["O", 0.3788, 0.3775, 0.4426], ["O", 0.1452, 0.6521, 0.7939], ["O", 0.3154, 0.8732, 0.7645], ["La", 0.595, 0.34, 0.6149], ["O", 0.7545, 0.5232, 0.7727], ["La", 0.7182, 0.7357, 0.6132], ["O", 0.5271, 0.6563, 0.7328], ["La", 0.2326, 0.24, 0.6049], ["O", 0.2873, 0.7795, 0.4738], ["La", 0.9435, 0.5824, 0.8027], ["Sr", 0.5084, 0.8235, 0.8931], ["La", 0.3797, 0.3388, 0.7272], ["O", 0.5725, 0.8591, 0.8042], ["O", 0.8401, 0.6621, 0.673], ["O", 0.9397, 0.373, 0.8181], ["La", 0.264, 0.5038, 0.8494], ["O", 0.3, 0.7292, 0.8718], ["O", 0.0033, 0.0486, 0.6754], ["La", 0.3707, 0.5948, 0.6239], ["O", 0.3768, 0.3816, 0.9838], ["O", 0.968, 0.5685, 0.8755], ["La", 0.7507, 0.5007, 0.5053], ["O", 0.8783, 0.8784, 0.4441], ["O", 0.4717, 0.9741, 0.4762], ["O", 0.3678, 0.8663, 0.9817], ["O", 0.4065, 0.3745, 0.8803], ["O", 0.3605, 0.4992, 0.7858], ["La", 0.1631, 0.6265, 0.5289], ["La", 0.8903, 0.1205, 0.6124], ["O", 0.871, 0.8809, 0.9877], ["Sr", 0.6466, 0.1465, 0.5252], ["O", 0.1259, 0.1069, 0.5592], ["O", 0.7284, 0.7232, 0.4779], ["O", 0.1722, 0.3848, 0.5404], ["O", 0.2317, 0.2104, 0.4732], ["O", 0.3483, 0.879, 0.5603], ["La", 0.9381, 0.8693, 0.7058], ["O", 0.3718, 0.6054, 0.543], ["La", 0.4934, 0.7649, 0.5113], ["O", 0.9084, 0.8953, 0.6027], ["La", 0.4428, 0.0332, 0.807], ["O", 0.7925, 0.2874, 0.473], ["O", 0.8246, 0.5865, 0.5667], ["La", 0.2885, 0.66, 0.7401], ["O", 0.5169, 0.6961, 0.9561], ["La", 0.0312, 0.246, 0.5084], ["O", 0.8647, 0.1063, 0.5398], ["O", 0.4574, 0.0473, 0.883], ["La", 0.6518, 0.1306, 0.8984], ["La", 0.7332, 0.3109, 0.8039], ["O", 0.2287, 0.5444, 0.9512], ["O", 0.5192, 0.2288, 0.9506], ["La", 0.1384, 0.875, 0.6097], ["La", 0.9399, 0.3668, 0.8958], ["O", 0.0425, 0.8496, 0.8868], ["O", 0.0015, 0.9317, 0.7765], ["O", 0.6303, 0.1286, 0.4447], ["O", 0.7528, 0.5468, 0.9523], ["Sr", 0.9857, 0.2577, 0.7026], ["O", 0.6144, 0.6259, 0.8765], ["O", 0.641, 0.117, 0.8213], ["O", 0.2027, 0.0078, 0.9503], ["O", 0.2811, 0.034, 0.6385], ["La", 0.5478, 0.8631, 0.7199], ["La", 0.1916, 0.7516, 0.9328], ["O", 0.0357, 0.0344, 0.473], ["O", 0.1556, 0.6513, 0.6012], ["O", 0.4648, 0.0684, 0.7322], ["O", 0.8828, 0.3761, 0.9842], ["La", 0.6883, 0.5178, 0.7024], ["La", 0.0608, 0.191, 0.8089], ["O", 0.3852, 0.4046, 0.5989], ["O", 0.6165, 0.3665, 0.5399], ["O", 0.6329, 0.8625, 0.5561]]}, "structure_after_r2scan": {"lattice_angstrom": [[10.88, 0.0, 0.0], [0.0, 10.88, 0.0], [0.0, 0.0, 31.633]], "sites_fractional": [["Si", 0.9834, 0.9807, 0.4282], ["Si", 0.2742, 0.2682, 0.4282], ["Si", 0.0195, 0.5209, 0.4323], ["Si", 0.2317, 0.7307, 0.4288], ["Si", 0.5237, 0.021, 0.4312], ["Si", 0.7367, 0.2316, 0.4293], ["Si", 0.4826, 0.4843, 0.4281], ["Si", 0.7724, 0.7688, 0.4317], ["Si", 0.1241, 0.3753, 0.3889], ["Si", 0.3803, 0.1244, 0.3872], ["Si", 0.1251, 0.8731, 0.3866], ["Si", 0.3741, 0.625, 0.3863], ["Si", 0.6268, 0.3743, 0.3874], ["Si", 0.8754, 0.1231, 0.3865], ["Si", 0.6271, 0.8744, 0.389], ["Si", 0.8769, 0.6253, 0.3886], ["Si", 0.0006, 0.2506, 0.3446], ["Si", 0.2512, 0.0003, 0.3446], ["Si", 0.9996, 0.7491, 0.3436], ["Si", 0.2484, 0.4991, 0.3438], ["Si", 0.5018, 0.2507, 0.3434], ["Si", 0.7492, 0.9986, 0.3438], ["Si", 0.5011, 0.7513, 0.3447], ["Si", 0.7514, 0.501, 0.3448], ["Si", 0.125, 0.125, 0.3009], ["Si", 0.375, 0.375, 0.3009], ["Si", 0.125, 0.625, 0.3009], ["Si", 0.375, 0.875, 0.3009], ["Si", 0.625, 0.125, 0.3009], ["Si", 0.875, 0.375, 0.3009], ["Si", 0.625, 0.625, 0.3009], ["Si", 0.875, 0.875, 0.3009], ["Si", 0.0, 0.0, 0.2579], ["Si", 0.25, 0.25, 0.2579], ["Si", 0.0, 0.5, 0.2579], ["Si", 0.25, 0.75, 0.2579], ["Si", 0.5, 0.0, 0.2579], ["Si", 0.75, 0.25, 0.2579], ["Si", 0.5, 0.5, 0.2579], ["Si", 0.75, 0.75, 0.2579], ["Si", 0.125, 0.375, 0.215], ["Si", 0.375, 0.125, 0.215], ["Si", 0.125, 0.875, 0.215], ["Si", 0.375, 0.625, 0.215], ["Si", 0.625, 0.375, 0.215], ["Si", 0.875, 0.125, 0.215], ["Si", 0.625, 0.875, 0.215], ["Si", 0.875, 0.625, 0.215], ["Si", 0.0, 0.25, 0.172], ["Si", 0.25, 0.0, 0.172], ["Si", 0.0, 0.75, 0.172], ["Si", 0.25, 0.5, 0.172], ["Si", 0.5, 0.25, 0.172], ["Si", 0.75, 0.0, 0.172], ["Si", 0.5, 0.75, 0.172], ["Si", 0.75, 0.5, 0.172], ["Si", 0.125, 0.125, 0.129], ["Si", 0.375, 0.375, 0.129], ["Si", 0.125, 0.625, 0.129], ["Si", 0.375, 0.875, 0.129], ["Si", 0.625, 0.125, 0.129], ["Si", 0.875, 0.375, 0.129], ["Si", 0.625, 0.625, 0.129], ["Si", 0.875, 0.875, 0.129], ["Si", 0.0038, 0.9999, 0.0868], ["Si", 0.2483, 0.249, 0.0846], ["Si", 0.0035, 0.4989, 0.0861], ["Si", 0.2478, 0.7491, 0.0865], ["Si", 0.4984, 0.0019, 0.0845], ["Si", 0.7477, 0.2526, 0.0856], ["Si", 0.5028, 0.4996, 0.0851], ["Si", 0.7423, 0.753, 0.0861], ["Si", 0.1267, 0.3762, 0.0405], ["Si", 0.3712, 0.1237, 0.0397], ["Si", 0.1241, 0.8724, 0.0425], ["Si", 0.3708, 0.623, 0.0443], ["Si", 0.6276, 0.3778, 0.0393], ["Si", 0.8809, 0.1288, 0.0461], ["Si", 0.6186, 0.8759, 0.04], ["Si", 0.8695, 0.6231, 0.047], ["Si", 0.983, 0.2668, 0.9994], ["Si", 0.2638, 0.9757, 0.9971], ["Si", 0.9658, 0.7666, 0.005], ["Si", 0.2688, 0.4857, 0.9977], ["Si", 0.4771, 0.272, 0.9987], ["Si", 0.7725, 0.9911, 0.0047], ["Si", 0.4725, 0.7597, 0.9997], ["Si", 0.7832, 0.4855, 0.9985], ["O", 0.0725, 0.8166, 0.536], ["O", 0.228, 0.0669, 0.8369], ["La", 0.8804, 0.8868, 0.5277], ["O", 0.5819, 0.3283, 0.7473], ["La", 0.9585, 0.0159, 0.9214], ["O", 0.1293, 0.6237, 0.4439], ["O", 0.7153, 0.3369, 0.8848], ["La", 0.1545, 0.8526, 0.8222], ["O", 0.9703, 0.4804, 0.4788], ["O", 0.8128, 0.7339, 0.8219], ["La", 0.296, 0.1876, 0.9014], ["O", 0.8293, 0.1821, 0.7591], ["O", 0.9101, 0.1311, 0.8647], ["O", 0.1391, 0.813, 0.6874], ["La", 0.5615, 0.4669, 0.9202], ["O", 0.7519, 0.9145, 0.8883], ["O", 0.4806, 0.2548, 0.6694], ["O", 0.7605, 0.3283, 0.6709], ["O", 0.9983, 0.7053, 0.9601], ["La", 0.2512, 0.9989, 0.5113], ["La", 0.3822, 0.3697, 0.5246], ["O", 0.6611, 0.1219, 0.609], ["O", 0.5786, 0.5538, 0.6342], ["O", 0.5386, 0.834, 0.6501], ["La", 0.4697, 0.9885, 0.6047], ["O", 0.5332, 0.5389, 0.4724], ["La", 0.61, 0.6491, 0.8058], ["O", 0.7564, 0.0669, 0.9614], ["O", 0.3905, 0.1482, 0.5533], ["La", 0.832, 0.711, 0.8998], ["O", 0.0254, 0.2156, 0.9534], ["Sr", 0.9607, 0.5112, 0.6236], ["O", 0.2918, 0.4962, 0.6871], ["O", 0.1459, 0.3089, 0.8671], ["La", 0.6495, 0.1631, 0.7083], ["O", 0.0176, 0.2886, 0.6275], ["La", 0.7839, 0.9563, 0.8103], ["O", 0.7319, 0.9296, 0.7315], ["O", 0.1709, 0.2057, 0.7397], ["La", 0.2232, 0.0049, 0.712], ["O", 0.3773, 0.3775, 0.4419], ["O", 0.1366, 0.6534, 0.7917], ["O", 0.3127, 0.8647, 0.7641], ["La", 0.5905, 0.3355, 0.6141], ["O", 0.7512, 0.5193, 0.7721], ["La", 0.7076, 0.7279, 0.6144], ["O", 0.5173, 0.6523, 0.7361], ["La", 0.2172, 0.229, 0.6056], ["O", 0.2836, 0.7819, 0.4733], ["La", 0.9419, 0.5737, 0.8018], ["Sr", 0.5099, 0.8216, 0.8934], ["La", 0.3668, 0.3264, 0.7273], ["O", 0.5684, 0.8589, 0.8075], ["O", 0.8271, 0.6555, 0.6742], ["O", 0.9388, 0.3654, 0.8171], ["La", 0.2552, 0.4968, 0.8488], ["O", 0.2966, 0.721, 0.8714], ["O", 0.9836, 0.0396, 0.6761], ["La", 0.3581, 0.5807, 0.6221], ["O", 0.3766, 0.3827, 0.9861], ["O", 0.9714, 0.5629, 0.8746], ["La", 0.7425, 0.4931, 0.5053], ["O", 0.8767, 0.8778, 0.4436], ["O", 0.4753, 0.9722, 0.4767], ["O", 0.3649, 0.8638, 0.9835], ["O", 0.4018, 0.3753, 0.8806], ["O", 0.3341, 0.4786, 0.783], ["La", 0.1498, 0.6159, 0.5289], ["La", 0.8793, 0.1101, 0.6116], ["O", 0.8721, 0.8805, 0.9898], ["Sr", 0.6342, 0.1323, 0.525], ["O", 0.1111, 0.0968, 0.5601], ["O", 0.7306, 0.7209, 0.4782], ["O", 0.1576, 0.3744, 0.5416], ["O", 0.2307, 0.2136, 0.4735], ["O", 0.339, 0.8683, 0.5613], ["La", 0.9275, 0.8609, 0.7074], ["O", 0.3593, 0.5915, 0.5418], ["La", 0.4834, 0.7557, 0.5112], ["O", 0.8979, 0.8855, 0.6029], ["La", 0.4384, 0.0321, 0.8086], ["O", 0.7947, 0.2847, 0.4727], ["O", 0.8114, 0.5703, 0.5676], ["La", 0.2819, 0.6497, 0.7388], ["O", 0.5112, 0.6928, 0.9566], ["La", 0.0204, 0.2381, 0.508], ["O", 0.8526, 0.0964, 0.5386], ["O", 0.4538, 0.045, 0.8852], ["La", 0.6493, 0.1281, 0.8997], ["La", 0.7272, 0.3084, 0.8045], ["O", 0.2254, 0.5432, 0.9533], ["O", 0.5191, 0.2321, 0.9517], ["La", 0.1272, 0.8627, 0.6098], ["La", 0.9394, 0.3606, 0.895], ["O", 0.0422, 0.8484, 0.8874], ["O", 0.0062, 0.9452, 0.7771], ["O", 0.6299, 0.1276, 0.444], ["O", 0.7514, 0.5458, 0.9533], ["Sr", 0.9717, 0.2487, 0.7034], ["O", 0.619, 0.6264, 0.8772], ["O", 0.6347, 0.1166, 0.8232], ["O", 0.2011, 0.0068, 0.9516], ["O", 0.27, 0.026, 0.6399], ["La", 0.5358, 0.8596, 0.722], ["La", 0.1926, 0.7494, 0.9323], ["O", 0.0377, 0.0326, 0.4722], ["O", 0.1443, 0.6404, 0.6017], ["O", 0.4526, 0.0683, 0.7337], ["O", 0.8823, 0.3753, 0.9861], ["La", 0.6729, 0.5104, 0.7032], ["La", 0.0571, 0.1801, 0.8081], ["O", 0.3766, 0.3882, 0.5981], ["O", 0.6031, 0.3526, 0.538], ["O", 0.6208, 0.8486, 0.5572]]}, "definitions": "The barrier for holes is the channel's valence edge less the insulator's, and that for electrons is the insulator's conduction edge less the channel's. By our own rule, the glass's valence edge passes over one filled level for every 20 anions, which in oxides usually puts it 0.2 to 0.7 eV under the highest, and with nitrogen can put it further. Its conduction edge passes over up to as many empty levels that are spread over fewer than ten atoms.", "run_times": ["r²SCAN and HSE06 on the channel's crystal in our DFT code (8 atoms): 26 s on 16 vCPUs (Intel Xeon).", "melt, quench and vibrations of the glass with PET-MAD, 6 runs (93 atoms): 1,514 to 1,642 s each on 4 vCPUs (AMD EPYC).", "r²SCAN relaxation of the glass in our DFT code, 6 runs (93 atoms): 165 to 1,077 s each on 16 vCPUs (AMD EPYC, Intel Xeon).", "levels of the glass in our DFT code, once with HSE06 and twice with dielectric-dependent PBE0, 6 runs (93 atoms): 235 to 712 s each on 16 vCPUs (AMD EPYC, Intel Xeon).", "melt and quench of the insulator on the channel with PET-MAD, 10 runs (202 atoms): 482 to 1,127 s each on 16 vCPUs (AMD EPYC, Intel Xeon).", "r²SCAN relaxation of the stack in our DFT code, 10 runs (202 atoms): 127 to 354 s each on 16 vCPUs (AMD EPYC, Intel Xeon)."]}